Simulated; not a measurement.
{"formula": "CsRb2AuO", "space_group": "P4/mmm", "property": "electric field gradients and quadrupole couplings", "method": {"name": "r²SCAN+rVV10", "program": "dft", "known_error": "These runs use's own PAW data, which differ from the ground state's."}, "notes": ["The gradients are for atoms at rest. Vzz is the tensor's principal value of largest size. A coupling is the size of eQVzz/h, for the isotope's tabulated quadrupole moment Q (Stone, IAEA, INDC(NDS)-0833, 2021).", "Spin–orbit coupling is left out, which can move the gradients at and beside Au. In our tests it moved some heavy elements' by next to nothing, and Bi's in Bi₂Se₃ by over half."], "caution": "Some of these results are doubtful; see the notes after them.", "structure": {"cell": {"a": 5.458, "c": 5.707}, "sites": [["Cs", "1a", 0, 0, 0], ["Rb", "2e", 0, 0.5, 0.5], ["Au", "1c", 0.5, 0.5, 0], ["O", "1b", 0, 0, 0.5]], "relaxed_in": "r²SCAN+rVV10", "starting_structure": "a calculated one from the Alexandria database"}, "values": {"sites": {"Cs": {"Vzz_1e21_V_per_m2": -31.5, "asymmetry": 0.0, "isotope": "133Cs", "quadrupole_coupling_size_MHz": 2.61, "highest_NQR_line_MHz": 0.56}, "Rb": {"Vzz_1e21_V_per_m2": -20.5, "asymmetry": 0.0, "isotope": "87Rb", "quadrupole_coupling_size_MHz": 66.3, "highest_NQR_line_MHz": 33.1}, "Au": {"Vzz_1e21_V_per_m2": -0.6, "asymmetry": 0.0, "Vzz_axis": "along c", "isotope": "197Au", "quadrupole_coupling_size_MHz": 7.87, "highest_NQR_line_MHz": 3.94}, "O": {"Vzz_1e21_V_per_m2": -1.56, "asymmetry": 0.0, "isotope": "17O", "quadrupole_coupling_size_MHz": 0.966, "highest_NQR_line_MHz": 0.29}}}, "ground_state": {"method": "r²SCAN+rVV10", "program": "dft", "energy_above_hull_meV_per_atom": 56, "magnetic_order": "none"}, "notes_on_the_results": {"notes": ["At Au, a coarser mesh of k-points changes the gradient by 14%.", "By Löwdin's projections in the DFT code, Au's d orbitals hold 9.91 electrons, and dxy + dx²−y² − (dxz + dyz)/2 − dz² is −0.02, with z along the axis of Vzz. These counts move charge from anions to cations, so they compare only between sites with like neighbours, and to about 0.03 electron. A positive imbalance makes Vzz more positive, but uneven p orbitals, which aren't counted, often outweigh it.", "The gradient at Au is less sure than the known error says. Those of linear gold(I) were 11 to 38% too small, and those of square-planar gold(III) up to 1.9 mm/s off, most of all where the measured one is near zero.", "At Cs, Rb and O, a coarser mesh of k-points may change the gradient by up to a quarter, or by 0.04 × 10²¹ V/m² where it is small.", "The remaining notes are on the crystal's structure and ground state.", "The ground state's bands, in r²SCAN+rVV10, touch or overlap only slightly, and that functional can close a real gap."]}, "run_times": {"this_property": ["r²SCAN+rVV10 single point with electric field gradients (5 atoms, 2,304 k-points): 67 s on 4 vCPUs (Intel Xeon).", "r²SCAN+rVV10 single point with electric field gradients on a coarser k-mesh as a check (5 atoms, 1,134 k-points): 11 s on 4 vCPUs (Intel Xeon).", "r²SCAN+rVV10 single point (5 atoms, 588 k-points): 28 s on 4 vCPUs (Intel Xeon).", "Together these used 7.1 vCPU-minutes."]}}